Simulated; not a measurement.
{"formula": "Pd2InF8", "space_group": "C2/m", "property": "electric field gradients and quadrupole couplings", "method": {"name": "r²SCAN+rVV10", "program": "dft", "known_error": "In our tests on 74 crystals, none a known magnet or with a U, 83 quadrupole couplings lay typically 10% from the measured ones, but small ones can be far off, and in four salts with nearly degenerate d orbitals Fe's Mössbauer splittings were mostly 1.6 to 3 times too large."}, "notes": ["The gradients are for atoms at rest. Vzz is the tensor's principal value of largest size. A coupling is the size of eQVzz/h, for the isotope's tabulated quadrupole moment Q (Stone, IAEA, INDC(NDS)-0833, 2021). A site's number counts its element's sites in the structure's order.", "Spin–orbit coupling is left out, which can move the gradients at and beside In. In our tests it moved some heavy elements' by next to nothing, and Bi's in Bi₂Se₃ by over half.", "The gradients are those of the magnetic state, whose order, uneven filling of the orbitals or slight distortion can give a site a gradient or an asymmetry that the structure's symmetry forbids. Where it makes a site's atoms differ, the largest is given. An NQR line leaves out the hyperfine field of that order, which would split it.", "The remaining notes are on the crystal's structure and ground state.", "Without a U, r²SCAN+rVV10 can turn an insulating oxide or halide with moments into a metal.", "r²SCAN+rVV10 can give a metal moments that are too large, or that the real one lacks, and can choose the wrong order."], "caution": "Some of these results are doubtful; see the notes after them.", "values": {"sites": {"Pd": {"Vzz_1e21_V_per_m2": null}, "In": {"Vzz_1e21_V_per_m2": -2.8, "asymmetry": 0.53, "Vzz_axis": "towards a neighbouring F", "isotope": "115In", "quadrupole_coupling_size_MHz": 52.3, "highest_NQR_line_MHz": 8.51}, "F1": {"Vzz_1e21_V_per_m2": 16.9, "asymmetry": 0.32}, "F2": {"Vzz_1e21_V_per_m2": 15.3, "asymmetry": 0.81}, "F3": {"Vzz_1e21_V_per_m2": 16.6, "asymmetry": 0.38}}}, "structure": {"cell": {"a": 8.987, "b": 6.811, "c": 4.84, "beta": 99.92}, "sites": [["Pd", "4i", 0.3722, 0, 0.7388], ["In", "2a", 0, 0, 0], ["F", "4i", 0.1511, 0, 0.726], ["F", "4i", 0.4103, 0, 0.2507], ["F", "8j", 0.129, 0.2101, 0.2479]], "relaxed_in": "r²SCAN+rVV10", "starting_structure": "a calculated one from the Alexandria database"}, "ground_state": {"method": "r²SCAN+rVV10", "program": "dft", "energy_above_hull_meV_per_atom": 85, "magnetic_order": "antiferromagnetic"}, "notes_on_the_results": {"notes": ["In 10²¹ V/m², Vzz comes out as −22.3 (asymmetry 0.11) at Pd. That isn't given as a value, since it's what is left of large parts that cancel, on which our codes have disagreed.", "By Löwdin's projections, In's p orbital along the axis of Vzz holds 0.33 electrons, and the two across it 0.32 each on average. These counts move charge from anions to cations, so they compare only between sites with like neighbours, and to about 0.03 electron. In our tests an imbalance of under 0.2 electron followed the gradient poorly.", "At F1, F2 and F3, a coarser mesh of k-points may change the gradient by up to a quarter, or by 0.04 × 10²¹ V/m² where it is small.", "Where the asymmetry is near 1, Vzz's sign and axis say little."]}, "run_times": {"this_property": ["r²SCAN+rVV10 single point with electric field gradients, 2 runs (22 atoms, spin-polarised): 85 s (320 k-points) and 2.4 min (672 k-points) on 16 vCPUs (AMD EPYC).", "r²SCAN+rVV10 single point (22 atoms, 320 k-points, spin-polarised): 2.7 min on 16 vCPUs (AMD EPYC).", "Together these used 1.7 vCPU-hours."]}}